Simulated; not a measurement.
{"formula": "Sb2Te3", "space_group": "R-3m", "property": "a dopant's or impurity's charge states, levels and formation energy", "of": {"defect": "Si on Sb's site"}, "series": ["Guests on Sb's site in Sb2Te3 (R-3m)", "Si on Sb's site in different crystals"], "results": {"r²SCAN+rVV10": {"method": {"name": "r²SCAN+rVV10 supercell at one k-point, searched from several starting structures in PBEsol, corrected for its size, and set against HSE06's band edges, with the energies of the states that are stable or nearly so from a larger supercell of 95 atoms at four k-points", "program": "VASP 6.6.1 for the supercells and the alignment of the band edges, and our DFT code for the host's permittivities, gap in HSE06 and competing phases, with our own scripts for the search, the relaxations and the size correction", "known_error": "As it's run here, 23 levels of single acceptors were 0.20 eV from measured ones on average, or 48% of their mean depth, and mostly too deep. It gave no value for 1 more, which may be the harder ones. For impurities of all sorts it missed our pass mark in Ge, since it lacked over a fifth of the levels and it often mistook the change from one guest to another: 29 levels were 24% of the gap off on average, and mostly too high. The tests of the method as it's run here weren't blind: the calculation, and our rules for which values count, were refined after results on those cases had been seen, though nothing was fitted to them. With earlier builds and no larger supercell, a blind test missed our pass mark on 15 acceptors, whose depths were 0.20 eV from measured ones on average (75% of the mean depth), and mostly too large. Formation energies were checked only for 8 interstitial 3d metals in Si, and were 0.43 eV (16%) from measured ones on average, and mostly too low.", "formation_energies": "They are VASP's, all shifted by under 0.01 eV, which is our DFT code's difference from it on single points at a charge of −1, each with its own elements. That is because VASP's PAW files here are lighter."}, "values": {"host_band_gap_in_HSE06_eV": 0.43, "stable_charges": [0, -1], "transition_levels": [{"charges": "0/-1", "rests_on": "a hydrogen-like model with r²SCAN's band mass", "above_valence_band_eV": 0.0, "below_conduction_band_eV": 0.43, "kind": "shallow acceptor"}], "formation_energy_with_fermi_level_at_valence_band_top_eV": {"0": 0.85, "-1": 0.85}, "formation_energy_with_fermi_level_in_mid_gap_eV": 0.63, "growth_for_these_energies": {"favours_the_defect": "most", "chemical_potentials_from_elements_at_0_K_eV": {"Si": -0.02, "Sb": 0.0}, "in_equilibrium_with": ["solid SbSiTe₃ from OQMD"]}}, "bader_charges": {"method": "Bader's partition of r²SCAN+rVV10's density in our DFT code, on VASP's structures and spins, in units of e. They are usually much smaller than formal charges.", "by_the_cell's_charge": {"−1": {"guest": 0.45, "atom_that_it_replaces": 0.59, "nearest_neighbours": [{"element": "Te", "count": 6, "mean_charge": -0.43, "in_the_perfect_crystal": -0.42}]}}}, "second_code": {"method": "Our DFT code repeated the stable states in r²SCAN+rVV10 as single points on VASP's structures and spins, with its own PAW files and its own energies of the elements. It then searched each for a lower electronic state, with the spin free and the atoms held. The structures, the band edges, any change in a larger supercell and any hydrogen-like estimate are taken from the first calculation, so those aren't checked.", "formation_energy_from_the_elements_in_mid_gap": {"VASP_eV": 0.62, "dft_eV": 0.61, "difference_as_percent": -0.6}, "search_by_charge": {"−1": "It found no state more than 0.05 eV lower."}}}, "HSE06": {"method": {"name": "HSE06 supercell at one k-point, with the atoms relaxed from where r²SCAN+rVV10 left them after a search in PBEsol, and corrected for its size, with r²SCAN+rVV10's changes of energy in a larger supercell of 95 atoms at four k-points", "program": "Our DFT code, after the semilocal runs in VASP 6.6.1, with our own scripts for the search, the relaxations and the size correction", "known_error": "As it's run here, 22 levels of single acceptors were 0.12 eV from measured ones on average, or 29% of their mean depth. It gave no value for 2 more, which may be the harder ones. For impurities of all sorts it missed our pass mark in Ge, since it lacked over a fifth of the levels and it often mistook the change from one guest to another: 30 levels were 24% of the gap off on average, and mostly too high. The tests of the method as it's run here weren't blind: the calculation, and our rules for which values count, were refined after results on those cases had been seen, though nothing was fitted to them."}, "values": {"host_band_gap_eV": 0.47, "stable_charges": [0, -1], "transition_levels": [{"charges": "0/-1", "rests_on": "a hydrogen-like model with r²SCAN's band mass", "above_valence_band_eV": 0.0, "below_conduction_band_eV": 0.47, "kind": "shallow acceptor"}]}}, "DD-RSH-CAM": {"method": {"name": "DD-RSH-CAM supercell at one k-point, with the atoms relaxed from where r²SCAN+rVV10 left them after a search in PBEsol, and corrected for its size, with r²SCAN+rVV10's changes of energy in a larger supercell of 95 atoms at four k-points", "program": "Our DFT code, after the semilocal runs in VASP 6.6.1, with our own scripts for the search, the relaxations and the size correction", "known_error": "As it's run here, 20 levels of single acceptors were 0.53 eV from measured ones on average, or 122% of their mean depth, and mostly too deep. We count that as a miss. It gave no value for 4 more, which may be the harder ones. For impurities of all sorts it missed our pass mark in Ge, since it lacked over a fifth of the levels and it often mistook the change from one guest to another: 30 levels were 23% of the gap off on average, and mostly too high. The tests of the method as it's run here weren't blind: the calculation, and our rules for which values count, were refined after results on those cases had been seen, though nothing was fitted to them."}, "values": {"host_band_gap_eV": 0.28, "stable_charges": [0, -1], "transition_levels": [{"charges": "0/-1", "rests_on": "a hydrogen-like model with r²SCAN's band mass", "above_valence_band_eV": 0.0, "below_conduction_band_eV": 0.28, "kind": "shallow acceptor"}]}}}, "agreement": "The functionals r²SCAN+rVV10, HSE06 and DD-RSH-CAM agree that this defect can turn negative (an acceptor level), and that it is stable at a charge of 0 and −1. A level counts here however deep it is, and needn't dope the crystal. The one level that can be compared is (0/−1): r²SCAN+rVV10, HSE06 and DD-RSH-CAM make it shallow by the same hydrogen-like model, and differ by under 1% of the gap. These results aren't independent: the hybrids start from r²SCAN+rVV10's structures and spins, or from each other's, and try no other charge, and r²SCAN+rVV10 takes HSE06's band edges.", "formation_energy_from_the_elements_in_mid_gap": {"about": "The guest comes from its element at 0 K, and any atom that it replaces returns to its own, so no compound limits their chemical potentials. The Fermi level is in the middle of HSE06's gap, and each method has its own lowest charge there. The elements have r²SCAN's structures and magnetic orders in each method, but for weak moments and moves worth under 0.05 eV, and any change that r²SCAN found in a larger supercell is added in each. Unless it's noted otherwise, the r²SCAN and rev-vdW-DF2 values are VASP's, shifted by our DFT code's difference from it on single points in r²SCAN. The HSE06 value comes from the same code and supercells as its levels, with no dispersion forces. The rev-vdW-DF2 value comes from single points in VASP on r²SCAN's structures and spins, at each charge within 0.5 eV of the lowest in r²SCAN. HSE06's and rev-vdW-DF2's formation energies haven't been checked against measurements.", "r²SCAN+rVV10": {"program": "VASP, shifted towards our DFT code", "charge": -1, "energy_eV": 0.61}, "HSE06": {"program": "our DFT code", "charge": -1, "energy_eV": 0.56, "by_charge_with_fermi_level_at_valence_band_top_eV": {"−1": 0.8}}, "rev-vdW-DF2": {"program": "VASP, shifted towards our DFT code", "charge": -1, "energy_eV": 0.46}, "agreement": {"on_the_sign": "they agree", "spread_eV": 0.15, "spread_as_percent_of_the_mean_size": 28}}, "explaining_quantities": {"about": "These are for the first supercell, and the charges that came out stable, except those whose energy is only an estimate. Each functional relaxes from the last one's structure, and stops once it's predicted to gain under 8 meV more (16 in r²SCAN, after its first step), so distances may be a few hundredths of an Å off its own minimum, or still the last one's. One k-point can split bonds that should be equal, by as much as 6% for a soft centre in a narrow gap, and so a splitting of that size doesn't show a real distortion. A guest's move off its site may be false too. Orbitals are Kohn–Sham ones at the supercell's one k-point, which misses the band edges, and count from that functional's own valence-band top with no correction for the cell's charge, so they aren't transition levels. The nearest atoms needn't all be bonded.", "host_band_edges_on_r²SCAN+rVV10's_structure_with_the_mean_potentials_aligned": {"r²SCAN+rVV10": {"valence_band_top_eV": 0.0, "conduction_band_bottom_eV": 0.26}, "HSE06": {"valence_band_top_eV": -0.16, "conduction_band_bottom_eV": 0.27}}, "host_static_permittivity_in_r²SCAN_principal_values": [32.1, 232.4, 232.4], "r²SCAN+rVV10": {"moments_and_shares": "within VASP's atomic spheres", "nearest_atoms_of_the_replaced_atom_Å": {"Te": [2.98, 3.01, 3.02, 3.16, 3.17, 3.17]}, "by_charge": {"-1": {"nearest_atoms_Å": {"Te": [2.78, 2.81, 2.81, 3.07, 3.09, 3.11]}, "guest_off_its_site_Å": 0.02, "largest_move_of_a_host_atom_Å": 0.23, "the_cell's_moment_μB": 0, "highest_filled_orbital": {"eV": -0.26, "percent_on_the_guest": 6}, "lowest_empty_orbital": {"eV": 0.36, "percent_on_the_guest": 2}}}}, "HSE06": {"moments_and_shares": "Hirshfeld's and Voronoi's, in our DFT code", "nearest_atoms_of_the_replaced_atom_Å": {"Te": [2.97, 3.0, 3.0, 3.15, 3.16, 3.16]}, "by_charge": {"-1": {"nearest_atoms_Å": {"Te": [2.77, 2.79, 2.8, 3.07, 3.1, 3.12]}, "guest_off_its_site_Å": 0.02, "largest_move_of_a_host_atom_Å": 0.23, "the_cell's_moment_μB": 0, "highest_filled_orbital": {"eV": -0.25, "percent_on_the_guest": 6}, "lowest_empty_orbital": {"eV": 0.61, "percent_on_the_guest": 2}}}}, "DD-RSH-CAM": {"moments_and_shares": "Hirshfeld's and Voronoi's, in our DFT code", "nearest_atoms_of_the_replaced_atom_Å": {"Te": [2.97, 3.0, 3.01, 3.16, 3.17, 3.17]}, "by_charge": {"-1": {"nearest_atoms_Å": {"Te": [2.77, 2.8, 2.8, 3.07, 3.1, 3.12]}, "guest_off_its_site_Å": 0.03, "largest_move_of_a_host_atom_Å": 0.24, "the_cell's_moment_μB": 0, "highest_filled_orbital": {"eV": -0.27, "percent_on_the_guest": 5}, "lowest_empty_orbital": {"eV": 0.44, "percent_on_the_guest": 2}}}}}, "structure": {"host": {"relaxed_in": "r²SCAN+rVV10", "relaxed_by": "our DFT code", "cell": {"a": 4.286, "c": 30.922}, "sites": [["Sb", "6c", 0, 0, 0.3973], ["Te", "3a", 0, 0, 0], ["Te", "6c", 0, 0, 0.2145]], "starting_structure": "a measured one from the Crystallography Open Database"}, "defect_in_r²SCAN+rVV10": {"supercell_vectors_Å": [[10.716, -3.712, 0.0], [-4.286, 2.475, -10.307], [0.0, 14.849, 0.0]], "the_16_nearest_atoms_from_the_guest_by_charge_Å": {"-1": [["Te", 1.97, -1.12, 1.61], ["Te", -0.02, 2.32, 1.58], ["Te", -2.02, -1.11, 1.6], ["Te", 0.0, -2.37, -1.96], ["Te", 2.07, 1.21, -1.95], ["Te", -2.09, 1.22, -1.96], ["Sb", -2.1, -3.64, -0.02], ["Sb", 2.12, -3.66, 0.0], ["Sb", 4.23, 0.03, -0.01], ["Sb", -2.13, 3.66, -0.01], ["Sb", 2.12, 3.67, -0.02], ["Sb", -4.24, 0.02, -0.01], ["Sb", -2.14, -1.22, -3.96], ["Sb", 2.16, -1.21, -3.97], ["Sb", 0.0, 2.5, -3.97], ["Te", -0.02, -4.89, 1.71]]}}}, "notes": {"on all the methods": ["Charges from +1 to −1 were calculated, in a supercell of 50 atoms whose images lie 11.3 Å apart. There, at one mean-value k-point, away from Γ, VASP relaxed 19 defect structures with PBEsol, and then, with r²SCAN+rVV10, the best at each charge that the defect held. A relaxation stops, often at its first step in the second functional, once it is predicted to gain under 4 meV more in the first or 8 meV in the second (16 after its first step), and that gain is counted. One that runs out of steps may have up to 50 meV left. The size correction (after Kumagai and Oba) uses a static permittivity of 32 to over 200 by axis. Across a direct gap of only 0.29 eV that permittivity may be too large, and so the correction too small. It may also be unconverged. Of the structures in PBEsol, 4 began from random distortions, at a charge of −1. Where PBEsol left other forms near the best there, the lowest few were relaxed in r²SCAN+rVV10 too. That stage found no clearly lower state that is counted.", "Only the nearest neighbours are listed, so longer bonds may be left out.", "Every value leaves out spin–orbit coupling, which in r²SCAN+rVV10 narrows the host's gap by 0.16 eV (59%).", "The host was relaxed with its symmetry kept. On a coarser k-mesh that both codes took, VASP's gap with the supercell's PAW files differs from our DFT code's in HSE06 by −0.080 eV (−18.4%), and in DD-RSH-CAM by −0.078 eV (−27.9%). The conduction-band bottom is set by our DFT code's gap, so depths below it from VASP's cells would change by as much against VASP's own.", "DD-RSH-CAM's share of exact exchange comes from the electronic permittivity in r²SCAN, and wasn't made self-consistent. Fitted to the screening in the random-phase approximation on r²SCAN's bands, its inverse range is 1.18 Å⁻¹.", "Spin–orbit coupling closes the host's gap in r²SCAN, or nearly does, and may invert its bands, so that gap's change may understate how far the edges move.", "The search can still miss a lower structure. In 91 settled defects of a random sample, twelve further random starting structures at each charge that they held lowered the least energy at some Fermi level by over 0.1 eV in 11, in r²SCAN's first supercell. The median of those falls was 0.4 eV (17% of the gap), and the largest 1.9 eV. Counting unstable charges too, 27 of 424 states fell by over 0.1 eV. This record's values include no such further random structures.", "To scale any error here, 0.1 eV is 23% of this crystal's gap in HSE06. The tests and other runs of ours that the methods' notes cite mostly used earlier builds of the programs."], "on r²SCAN+rVV10": ["Aligned by the mean electrostatic potential, HSE06's valence-band top lies 0.16 eV below r²SCAN+rVV10's, and its conduction-band bottom 0.02 eV above r²SCAN+rVV10's, whose gap is 0.26 eV with the supercell's settings. Unless it is said below, a deep level stays put while those edges move, so its depth changes by that edge's shift.", "With r²SCAN+rVV10, VASP also relaxed the states that are stable or nearly so in a larger supercell, of 95 atoms whose images lie 14.9 Å apart, and corrected them likewise. That changed their energies by +0.03 eV at −1. In that cell they and the perfect crystal were last relaxed with four k-points in place of one, which by itself changed their energies by up to 0.06 eV. The results include those changes, while the structures are the first cell's. Any other charge takes the change of the nearest one that was repeated. Counting from the valence-band top, the first cell alone gave (0/−1) shallow, under 0.01 eV from the valence-band top by a hydrogen-like model.", "The level (0/−1) is shallow: no deeper state of its hole was found by a search that began in PBEsol, and a hydrogen-like model with a calculated band mass of 0.13 free-electron masses binds it by under 0.01 eV.", "At a charge of −1, it has 6 Te at 2.78 to 3.11 Å, where Sb had 6 Te at 3.00 to 3.17 Å.", "The chemical potentials rest on energies at 0 K in r²SCAN+rVV10, by our DFT code, of the elements, the host and any competing phases, each relaxed within its symmetry and searched for lower magnetic states in small cells. Those phases were picked from lists of known and predicted crystals by earlier calculations and learned potentials' estimates, so one may have been missed. Unmeasured cells that seem to be only the host with a little of the guest weren't counted.", "The formation energy depends only on the difference between the two chemical potentials, and other pairs may give the same.", "The potentials depend on a compound of which our lists have no measured structure. If it isn't really so stable, the defect would usually cost less."], "on HSE06": ["Our DFT code then relaxed the perfect cell and two of the defect's structures in HSE06, on the same lattice but without dispersion forces. The perfect cell's atoms moved by up to 0.03 Å, which gained 0.04 eV, and the defect's structures were given the same moves beforehand. The valence-band top and the gap of 0.47 eV are HSE06's by our DFT code for the crystal's own cell, whose atoms were relaxed likewise, but on a k-mesh and with its symmetry kept. That widened the gap by 0.04 eV.", "At each structure's end our DFT code searched for a lower electronic state, with the net spin free. The atoms were held in that search, so it can miss a state that is lower only once they have moved. For the states that count it found none more than 0.03 eV lower.", "With r²SCAN+rVV10, VASP also relaxed the states that are stable or nearly so in a larger supercell, of 95 atoms whose images lie 14.9 Å apart, and corrected them likewise. That changed their energies by +0.03 eV at −1. In that cell they and the perfect crystal were last relaxed with four k-points in place of one, which by itself changed their energies by up to 0.06 eV. HSE06 wasn't run in that cell, and its energies at those charges are given the same changes. Any other charge takes the change of the nearest one that was repeated.", "As the Fermi level rises through the gap, the defect's charge goes from 0 to −1. (0/−1) is shallow: no deeper state of its hole was found, and a hydrogen-like model with a calculated band mass of 0.13 free-electron masses binds it by under 0.01 eV. No positive state was found to be stable in the gap.", "Counting from the valence-band top, the study from r²SCAN+rVV10's energies, in HSE06's gap of 0.43 eV on r²SCAN's structure, has (0/−1) shallow, under 0.01 eV from the valence-band top by a hydrogen-like model.", "At a charge of −1, it has 6 Te at 2.77 to 3.12 Å, where Sb had 6 Te at 2.99 to 3.16 Å.", "The defect's own relaxation in HSE06 gained 0.01 eV at 0 and 0.01 eV at −1.", "A shallow level's depth isn't the hybrid's own, since the model takes the mass and permittivity that the study in r²SCAN used."], "on DD-RSH-CAM": ["Our DFT code then relaxed the perfect cell and two of the defect's structures in DD-RSH-CAM, on the same lattice but without dispersion forces. The perfect cell's atoms moved by up to 0.01 Å, which gained 0.00 eV, and the defect's structures were given the same moves beforehand. The valence-band top and the gap of 0.28 eV are DD-RSH-CAM's by our DFT code for the crystal's own cell, whose atoms were relaxed likewise, but on a k-mesh and with its symmetry kept. That hardly changed the gap. DD-RSH-CAM's share of exact exchange falls from 100% at short range to 3% at long range, which is the inverse of the crystal's electronic permittivity, and is half way between at 0.4 Å.", "At each structure's end our DFT code searched for a lower electronic state, with the net spin free. The atoms were held in that search, so it can miss a state that is lower only once they have moved. For the states that count it found none more than 0.03 eV lower.", "With r²SCAN+rVV10, VASP also relaxed the states that are stable or nearly so in a larger supercell, of 95 atoms whose images lie 14.9 Å apart, and corrected them likewise. That changed their energies by +0.03 eV at −1. In that cell they and the perfect crystal were last relaxed with four k-points in place of one, which by itself changed their energies by up to 0.06 eV. DD-RSH-CAM wasn't run in that cell, and its energies at those charges are given the same changes. Any other charge takes the change of the nearest one that was repeated.", "As the Fermi level rises through the gap, the defect's charge goes from 0 to −1. (0/−1) is shallow: no deeper state of its hole was found, and a hydrogen-like model with a calculated band mass of 0.13 free-electron masses binds it by under 0.01 eV. No positive state was found to be stable in the gap.", "Counting from the valence-band top, the study from r²SCAN+rVV10's energies, in HSE06's gap of 0.4 eV, has (0/−1) shallow, under 0.01 eV from the valence-band top by a hydrogen-like model.", "At a charge of −1, it has 6 Te at 2.77 to 3.12 Å, where Sb had 6 Te at 2.99 to 3.17 Å.", "The defect's own relaxation in DD-RSH-CAM gained 0.01 eV at 0 and 0.00 eV at −1.", "A shallow level's depth isn't the hybrid's own, since the model takes the mass and permittivity that the study in r²SCAN used."]}, "run_times": ["HSE06 single point, with a search for lower states, in our DFT code (50 atoms): 193 s on 8 vCPUs (AMD EPYC).", "HSE06 relaxation, with a search for lower states, in our DFT code, 3 runs (50 atoms): 161 to 1,664 s each on 8 vCPUs (AMD EPYC, Intel Xeon).", "HSE06 band edges of the host in our DFT code (5 atoms): 8 s on 16 vCPUs (AMD EPYC).", "HSE06 relaxation of the host's own cell in our DFT code (5 atoms): 22 s on 8 vCPUs (Intel Xeon).", "HSE06 band edges of the host in our DFT code (5 atoms): 18 s on 8 vCPUs (Intel Xeon).", "DD-RSH-CAM single point, with a search for lower states, in our DFT code (50 atoms): 222 s on 8 vCPUs (AMD EPYC).", "DD-RSH-CAM relaxation, with a search for lower states, in our DFT code, 3 runs (50 atoms): 157 to 1,738 s each on 8 vCPUs (AMD EPYC, Intel Xeon).", "DD-RSH-CAM band edges of the host in our DFT code (5 atoms): 7 s on 16 vCPUs (AMD EPYC).", "DD-RSH-CAM relaxation of the host's own cell in our DFT code (5 atoms): 43 s on 8 vCPUs (Intel Xeon).", "DD-RSH-CAM band edges of the host in our DFT code (5 atoms): 16 s on 8 vCPUs (AMD EPYC).", "HSE06 single point of a reference in our DFT code, 2 runs (2 atoms): 7 to 18 s each on 8 vCPUs (AMD EPYC).", "r²SCAN+rVV10 single point, with a search for lower states, in our DFT code, 2 runs (50 atoms): 55 to 65 s each on 8 vCPUs (Intel Xeon).", "r²SCAN+rVV10 single point of a reference in our DFT code, 2 runs (2 atoms): 5 to 13 s each on 8 vCPUs (AMD EPYC, Intel Xeon)."]}